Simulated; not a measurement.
{"formula": "CaTaWO6", "space_group": "P4_2nm", "property": "phonon spectrum", "method": {"name": "harmonic phonons by finite displacements in r²SCAN+U", "program": "The DFT code for the forces and phonopy 4.13 for the interpolation, with our own scripts for the force constants and sums", "known_error": "In our tests of r²SCAN on magnetic insulators, mostly with a U, the highest optical frequency at Γ, without any longitudinal shift, was typically 1% from the measured one and at worst 35% (17 crystals), and the entropy, which lacks the spins' part, up to 22% too low (4)."}, "notes": ["The force constants are from frozen waves at 6 distinct wavevectors, on a superlattice that is at least 9 Å across.", "The LO–TO splitting is from Born charges and ε∞ found by perturbation theory with PBEsol+U, on the crystal as relaxed in PBEsol+U, with a U of 6.2 eV on W, so the longitudinal modes and the highest frequency are less sure than the rest.", "On a superlattice under 10 Å across the displacements may be off by 5% or more, since it has few of the long waves on which they rest.", "The sums over the modes are given whether or not the crystal survives to each temperature, and leave out anharmonicity, thermal expansion and the spins' part.", "An instability between the calculated wavevectors could be missed, as could a weak one to a uniform strain.", "The Debye temperature is that of a Debye spectrum with the same mean frequency, and can lie far from the usual one, which rests on the sound waves.", "The dispersion's lines are in the reciprocal axes of the conventional cell, and run from Γ up to the wave that doubles the primitive cell. A point with * is interpolated, which is least sure for the lowest branches, and can make a real mode imaginary. At ζ = 0 the longitudinal modes have their shift for that direction. On a superlattice under 10 Å across, a low mode with * can be off by half or more, as one was in our test of HfVGe.", "The values leave out spin–orbit coupling.", "The remaining notes are on the crystal's structure and ground state.", "The gap in r²SCAN+U may be too narrow, but a U on Mo or W can also open a gap in a crystal that is really a metal.", "The magnetic orders were compared without spin–orbit coupling, which is strong on W, and can change which is lowest.", "r²SCAN+U can choose the wrong magnetic order, or give one to a crystal that really has none.", "A U can give moments to a compound with one d electron that really has none, as it does the metal SrVO₃, and VO₂, whose ions really pair."], "caution": "The crystal's structure or ground state is in some doubt; see the notes after the results.", "values": {"has_imaginary_modes": false, "highest_frequency_cm-1": 870, "optical_frequencies_at_gamma_cm-1": [69, 69, 107, 108, 108, 113, 158, 158, 186, 189, 189, 192, 203, 225, 247, 247, 262, 263, 268, 270, 270, 280, 280, 305, 305, 313, 382, 382, 386, 402, 402, 416, 431, 439, 471, 471, 475, 520, 534, 534, 569, 569, 598, 601, 601, 619, 695, 721, 730, 853, 870], "frequencies_at_zone_boundary_cm-1": {"A": [38, 38, 72, 72, 103, 103, 128, 130, 151, 151, 172, 172, 186, 186, 194, 197, 220, 220, 266, 275, 275, 280, 320, 324, 328, 333, 339, 350, 350, 354, 371, 371, 391, 397, 418, 418, 431, 431, 472, 472, 503, 505, 510, 510, 568, 568, 596, 596, 703, 704, 803, 809, 819, 825], "Z": [40, 40, 54, 54, 107, 107, 119, 119, 136, 136, 142, 142, 182, 182, 183, 183, 241, 241, 258, 258, 277, 277, 278, 278, 280, 280, 301, 301, 381, 381, 398, 398, 402, 402, 435, 435, 466, 466, 471, 471, 534, 534, 568, 568, 601, 601, 609, 609, 694, 694, 734, 734, 865, 865], "M": [46, 46, 74, 74, 85, 85, 97, 97, 158, 158, 172, 172, 187, 187, 228, 228, 233, 233, 260, 260, 291, 291, 311, 311, 321, 321, 332, 332, 343, 343, 388, 388, 392, 392, 418, 418, 436, 436, 465, 465, 503, 503, 512, 512, 569, 569, 596, 596, 705, 705, 803, 803, 825, 825], "X": [71, 71, 118, 118, 126, 126, 129, 129, 141, 141, 172, 172, 184, 184, 200, 200, 241, 241, 248, 248, 277, 277, 285, 285, 296, 296, 315, 315, 350, 350, 362, 362, 397, 397, 416, 416, 448, 448, 483, 483, 508, 508, 554, 554, 592, 592, 639, 639, 687, 687, 805, 805, 838, 838], "R": [82, 82, 116, 116, 117, 117, 140, 140, 157, 157, 164, 164, 178, 178, 189, 189, 224, 224, 251, 251, 267, 267, 280, 280, 304, 304, 328, 328, 353, 353, 360, 360, 396, 396, 430, 430, 437, 437, 494, 494, 508, 508, 561, 561, 577, 577, 638, 638, 688, 688, 810, 810, 832, 832]}, "dispersion_cm-1": {"(ζ, 0, 0)": {"ζ = 0": [0, 0, 0, 69, 72, 107, 108, 112, 113, 158, 182, 186, 189, 192, 202, 203, 225, 247, 262, 263, 263, 268, 270, 270, 280, 300, 305, 313, 360, 382, 384, 386, 402, 402, 416, 431, 439, 471, 472, 475, 520, 534, 568, 569, 593, 598, 601, 619, 695, 721, 730, 790, 853, 870], "ζ = 1/4*": [47, 80, 82, 90, 93, 104, 110, 116, 151, 163, 170, 174, 185, 187, 202, 218, 220, 247, 252, 252, 269, 270, 282, 286, 295, 297, 298, 308, 363, 369, 373, 382, 382, 394, 430, 431, 434, 454, 476, 479, 510, 530, 546, 575, 584, 599, 611, 629, 703, 705, 758, 807, 840, 861], "ζ = 1/2": [71, 71, 118, 118, 126, 126, 129, 129, 141, 141, 172, 172, 184, 184, 200, 200, 241, 241, 248, 248, 277, 277, 285, 285, 296, 296, 315, 315, 350, 350, 362, 362, 397, 397, 416, 416, 448, 448, 483, 483, 508, 508, 554, 554, 592, 592, 639, 639, 687, 687, 805, 805, 838, 838]}, "(ζ, ζ, 0)": {"ζ = 0": [0, 0, 0, 69, 72, 107, 108, 112, 113, 158, 182, 186, 189, 192, 202, 203, 225, 247, 262, 263, 263, 268, 270, 270, 280, 300, 305, 313, 360, 382, 384, 386, 402, 402, 416, 431, 439, 471, 472, 475, 520, 534, 568, 569, 593, 598, 601, 619, 695, 721, 730, 790, 853, 870], "ζ = 1/4*": [59, 62, 77, 91, 95, 116, 123, 134, 144, 157, 167, 176, 179, 194, 201, 222, 237, 242, 243, 259, 266, 272, 289, 295, 301, 305, 318, 318, 347, 360, 369, 378, 399, 404, 408, 431, 435, 454, 464, 487, 500, 525, 527, 570, 571, 594, 599, 632, 671, 717, 776, 816, 831, 859], "ζ = 1/2": [46, 46, 74, 74, 85, 85, 97, 97, 158, 158, 172, 172, 187, 187, 228, 228, 233, 233, 260, 260, 291, 291, 311, 311, 321, 321, 332, 332, 343, 343, 388, 388, 392, 392, 418, 418, 436, 436, 465, 465, 503, 503, 512, 512, 569, 569, 596, 596, 705, 705, 803, 803, 825, 825]}, "(0, 0, ζ)": {"ζ = 0": [0, 0, 0, 69, 69, 107, 108, 108, 113, 158, 158, 186, 189, 189, 192, 203, 230, 247, 247, 262, 263, 269, 270, 270, 280, 280, 305, 305, 382, 382, 386, 402, 402, 413, 431, 439, 455, 471, 471, 475, 534, 534, 569, 569, 598, 601, 601, 619, 691, 695, 730, 732, 860, 870], "ζ = 1/4*": [24, 24, 59, 63, 63, 114, 114, 116, 119, 150, 150, 161, 186, 186, 186, 211, 217, 253, 253, 257, 272, 272, 272, 277, 280, 280, 303, 303, 382, 382, 389, 402, 402, 408, 432, 438, 459, 471, 471, 472, 534, 534, 569, 569, 601, 601, 601, 616, 692, 695, 731, 733, 861, 869], "ζ = 1/2": [40, 40, 54, 54, 107, 107, 119, 119, 136, 136, 142, 142, 182, 182, 183, 183, 241, 241, 258, 258, 277, 277, 278, 278, 280, 280, 301, 301, 381, 381, 398, 398, 402, 402, 435, 435, 466, 466, 471, 471, 534, 534, 568, 568, 601, 601, 609, 609, 694, 694, 734, 734, 865, 865]}}, "density_of_states": {"bin_width_cm-1": 50, "percent_of_modes": [0, 6, 10, 11, 7, 11, 8, 8, 8, 4, 6, 6, 3, 2, 2, 2, 5, 1]}, "mean_frequency_cm-1": 364, "mean_frequency_by_element_cm-1": {"Ca": 239, "Ta": 173, "W": 184, "O": 447}, "debye_temperature_of_the_mean_frequency_K": 699, "widest_gap_cm-1": 28, "branch_groups": [{"branches": 48, "range_cm-1": [0, 640], "kinetic_energy_percent": {"O": 63, "Ca": 12, "Ta": 12, "W": 12}}, {"branches": 2, "range_cm-1": [668, 721], "kinetic_energy_percent": {"O": 97}}, {"branches": 4, "range_cm-1": [730, 870], "kinetic_energy_percent": {"O": 97}}], "zero_point_energy_meV_per_atom": 67.7, "vibrational_free_energy_meV_per_atom": {"50 K": 68, "100 K": 66, "200 K": 57, "298 K": 41, "600 K": -45, "1000 K": -214}, "vibrational_entropy_J_per_K_mol_atoms": {"50 K": 1.2, "100 K": 4.7, "200 K": 12.5, "298 K": 19.3, "600 K": 34.2, "1000 K": 46.3}, "isochoric_heat_capacity_J_per_K_mol_atoms": {"50 K": 2.8, "100 K": 7.7, "200 K": 15.0, "298 K": 18.9, "600 K": 23.0, "1000 K": 24.2}, "isochoric_specific_heat_at_298_K_J_per_g_K": 0.34, "mean_on_site_force_constant_N_per_m": {"Ca": 157, "Ta": 469, "W": 523, "O": 225}, "rms_displacement_along_one_axis_at_298_K_Å": {"Ca": 0.081, "Ta": 0.06, "W": 0.056, "O": 0.081}, "rms_displacement_along_one_axis_at_0_K_Å": {"Ca": 0.046, "Ta": 0.028, "W": 0.026, "O": 0.056}, "rms_displacement_by_axis_at_298_K_Å": {"Ca": {"c": 0.07, "perpendicular to c": 0.086}, "Ta": {"c": 0.059, "perpendicular to c": 0.06}, "W": {"c": 0.054, "perpendicular to c": 0.057}, "O": {"c": 0.075, "perpendicular to c": 0.084}}}, "structure": {"cell": {"a": 4.826, "c": 9.645}, "sites": [["Ca", "2a", 0, 0, 0], ["Ta", "2a", 0, 0, 0.3391], ["W", "2a", 0, 0, 0.6684], ["O", "4c", 0.1754, 0.1754, 0.5031], ["O", "4c", 0.2176, 0.2176, 0.8145], ["O", "4c", 0.2226, 0.2226, 0.1936]], "relaxed_in": "r²SCAN+U (U = 3 eV on W)", "starting_structure": "a calculated one from the Alexandria database"}, "ground_state": {"method": "r²SCAN+U", "program": "dft", "energy_above_hull_meV_per_atom": 93, "magnetic_order": "ferromagnetic"}, "notes_on_the_results": {"notes": ["The optical frequencies at Γ are without the shift of the longitudinal modes, which takes none above the highest.", "The zone's boundary is listed only where a wave doubles the cell. The softest mode there has 41% of its kinetic energy on Ta, 36% on W and 16% on Ca, and moves the atoms mostly perpendicular to c. Ca moves furthest.", "The forces are those of its calculated ferromagnetic order at 0 K.", "The remaining notes are on the crystal's structure and ground state.", "The lowest calculated mixture of competing phases rests on the fitted energy of W, with which that metal's compounds are usually off by 0.1 eV for each of its atoms, and seldom by over 0.3. Alloys and other metal-rich compounds of W are left out in r²SCAN+U, and one of them might lower the mixture."]}, "run_times": {"this_property": ["r²SCAN+U single point (18 atoms, 128 k-points, spin-polarised): 50 s on 4 vCPUs (AMD EPYC).", "r²SCAN+U single point, 74 runs (spin-polarised): from 25 s (18 atoms, 128 k-points) to 94 s (36 atoms, 64 k-points) on 16 vCPUs (AMD EPYC), summing to 74 min.", "PBEsol+U single point, 5 runs (18 atoms, spin-polarised): from 7 s (32 k-points, light settings) to 31 s (192 k-points) on 4 vCPUs (AMD EPYC), summing to 79 s.", "PBEsol+U search for the lowest filling of the orbitals, 2 runs (18 atoms, 18 k-points, spin-polarised, light settings): 10 to 65 s each on 4 vCPUs (AMD EPYC).", "PBEsol+U relaxation (18 atoms, 75 k-points, spin-polarised, 7 steps): 15 s on 16 vCPUs (AMD EPYC).", "PBEsol+U single point with band energies, 2 runs (18 atoms, 192 k-points, spin-polarised): 17 s (bands at 22 k-points) and 22 s (bands at 46 k-points) on 16 vCPUs (AMD EPYC).", "PBEsol+U DFPT permittivity and Born charges with their ground state (18 atoms, 64 k-points, further k-points of its own for the field's response, spin-polarised): 37 s on 16 vCPUs (AMD EPYC).", "phonopy, phonon spectrum and thermal properties from given force constants (18 atoms): 3 s on 4 vCPUs (AMD EPYC).", "phonopy, phonon density of states from given force constants (18 atoms): 2 s on 4 vCPUs (AMD EPYC).", "phonopy, phonon dispersion from given force constants (18 atoms): 2 s on 4 vCPUs (AMD EPYC).", "Together these used 20 vCPU-hours."]}}